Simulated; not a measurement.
{"formula": "Sr2CuInO3S", "space_group": "P4/nmm", "property": "vacancy", "of": {"defect": "Cu vacancy", "charge": 0}, "method": {"name": "r²SCAN supercell, relaxed in a fixed cell", "program": "dft", "known_error": "In 25 pure metals the vacancy's energy was 0.3 eV from the measured one on average and up to 1.1 eV off, and five vacancies other than O's in compounds with a gap were 0.2 to 1.1 eV too low; no alloy or metallic compound was checked, and of magnetic compounds only two oxides, whose O vacancies were 0.3 and 0.9 eV too high."}, "notes": ["Only the neutral defect was calculated, though in a crystal with a gap a charged one may cost less.", "The remaining notes are on the crystal's structure and ground state.", "r²SCAN puts Cu's and Ag's filled d levels too high, so such a compound's gap is typically 0.8 to 1.5 eV too narrow, and can close."], "structure": {"origin_choice": 2, "cell": {"a": 4.09, "c": 15.518}, "sites": [["Sr", "2c", 0.25, 0.25, 0.1767], ["Sr", "2c", 0.25, 0.25, 0.4132], ["Cu", "2a", 0.75, 0.25, 0], ["In", "2c", 0.25, 0.25, 0.6998], ["O", "2c", 0.25, 0.25, 0.5651], ["O", "4f", 0.75, 0.25, 0.276], ["S", "2c", 0.25, 0.25, 0.9158]], "relaxed_in": "r²SCAN", "starting_structure": "a calculated one from the Materials Cloud three-dimensional crystals database, as copied in the data set Massive Atomic Diversity"}, "values": {"formation_energy_with_its_atom_put_in_its_element_eV": null, "element_as": null, "change_of_net_moment_muB": null}, "ground_state": {"method": "r²SCAN", "program": "dft", "energy_above_hull_meV_per_atom": 68, "magnetic_order": "none"}, "notes_on_the_results": {"notes": ["Its energy isn't settled. The crystal itself has a lower form, into which the defect lets it relax. With the atom put back, the supercell of 128 atoms relaxes to 3 meV per atom under the crystal, or 0.36 eV in all. There O has moved furthest, by 0.30 Å, and to within 0.1 Å the space group is P-42_1m. In a supercell of 128 atoms that repeats every 11.6 Å, the calculation gave 0.06 eV for the vacancy, against fcc Cu (space group Fm-3m). That is after 0.03 eV was taken off, by an estimate, for electrons or holes that crowd the bands. The vacancy is set against the supercell relaxed without it, which lies 0.36 eV under the undistorted crystal. A lone vacancy's energy in this crystal may be very different, so nothing here counts as a value. A learned potential (PET-OMat) finds the crystal itself ready to distort, as DFT does, so DFT started from the undistorted crystal. There was no general search for other minima, and one may be lower. Two further starting structures for DFT had a new bond between two of the vacancy's anions. One of those gave the lowest form, though those anions moved apart again. Its lead over the other forms may include the crystal's own gain."]}, "run_times": {"this_property": ["The learned potential PET-OMat, relaxations of a supercell with a vacancy (127 atoms, 1 defect position): 1.9 min on 16 vCPUs (AMD EPYC).", "r²SCAN relaxation in a fixed cell, 4 runs (4 k-points): from 25 s (128 atoms, 6 steps) to 2.1 min (127 atoms, 10 steps) on 16 vCPUs, summing to 4.5 min.", "r²SCAN single point, 8 runs: from 28 s to 2.3 min (both of those: 127 atoms, 4 k-points, spin-polarised) on 16 vCPUs, summing to 9.4 min.", "r²SCAN single point, 2 runs (16 atoms): 9 s (32 k-points) and 17 s (64 k-points) on 4 vCPUs (Intel Xeon).", "Together these used 4.3 vCPU-hours.", "Its runs, timed or not, include those on the perfect crystal, but not any shared ones behind its element's energy."]}}